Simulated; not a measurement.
{"formula": "Sr5InSe6", "space_group": "C2/m", "property": "relaxed structure and formation energy", "method": {"name": "r²SCAN+rVV10", "program": "dft"}, "notes": ["A learned potential took the relaxation's first steps, and DFT finished it. No distortion of lower symmetry was looked for, except any that an order of spins or orbitals brings, so the crystal may be unstable against one.", "The hull is built from a list of measured and predicted phases of these elements, in the same method. Most of those were relaxed by a learned potential and then loosely by DFT, which in a few left the potential's cell as it was.", "A label such as Sr1 counts that element's sites, in the structure's order.", "The formation energy is relative to fcc Sr (ferromagnetic in r²SCAN+rVV10, unlike the real metal; the moments lower that metal by about 8 meV per Sr atom), fcc In and trigonal Se.", "Our list of phases has no other structure of this formula, so none was compared.", "Its gap is called direct or indirect in the zone of the magnetic cell, which is twice as large as the crystal's primitive cell and folds its bands.", "r²SCAN+rVV10 can choose the wrong magnetic order, or give one to a crystal that really has none."], "caution": "Some of these results are doubtful; see the notes after them.", "structure": {"cell": {"a": 7.589, "b": 13.143, "c": 7.588, "beta": 109.47}, "sites": [["Sr", "2a", 0, 0, 0], ["Sr", "4g", 0, 0.334, 0], ["Sr", "4h", 0, 0.1669, 0.5], ["In", "2d", 0, 0.5, 0.5], ["Se", "4i", 0.2544, 0, 0.7458], ["Se", "8j", 0.246, 0.3363, 0.7468]], "relaxed_in": "r²SCAN+rVV10", "before_relaxation": {"source": "a calculated one from the Alexandria database", "space_group": "C2/m", "cell": {"a": 7.671, "b": 13.281, "c": 7.671, "beta": 109.45}, "sites": [["Sr", "2a", 0, 0, 0], ["Sr", "4g", 0, 0.3346, 0], ["Sr", "4h", 0, 0.167, 0.5], ["In", "2d", 0, 0.5, 0.5], ["Se", "4i", 0.2533, 0, 0.7464], ["Se", "8j", 0.2471, 0.336, 0.7479]]}}, "values": {"formation_energy_eV_per_atom": -2.022, "energy_above_hull_meV_per_atom": 77, "cohesive_energy_eV_per_atom": 4.4, "band_gap_eV": 0.3, "gap_is_direct": false, "least_direct_gap_eV": 0.37, "density_g_per_cm3": 4.78, "volume_Å3_per_atom": 29.73, "magnetic_order": "antiferromagnetic", "kind_of_order_is_decided_in_this_method": true, "net_moment_μB_per_formula_unit": 0.0, "dimensions_of_bonding": 3, "is_polar": false, "nearest_neighbours_Å": {"In–Se": 3.04, "Sr–Se": 3.09}, "neighbours": {"Sr1": "6 Se (4 at 3.09 and 2 at 3.15 Å) [SrSe₆ octahedron]", "Sr2": "6 Se (4 at 3.09 and 2 at 3.15 Å) [SrSe₆ octahedron]", "Sr3": "6 Se at 3.10 Å [SrSe₆ octahedron]", "In": "6 Se (2 at 3.04 and 4 at 3.05 Å) [InSe₆ octahedron]", "Se1": "1 In at 3.04 Å and 5 Sr (2 at 3.09, 2 at 3.10 and 1 at 3.15 Å)", "Se2": "1 In at 3.05 Å and 5 Sr (2 at 3.09, 2 at 3.10 and 1 at 3.15 Å)"}, "lowest_mixture_of_other_formulas": [{"formula": "SrSe", "space_group": "Fm-3m", "share_of_atoms": 0.833, "formation_energy_eV_per_atom": -2.388, "structure_is_from": "the Materials Project"}, {"formula": "InSe", "space_group": "R3m", "share_of_atoms": 0.167, "formation_energy_eV_per_atom": -0.654, "structure_is_from": "the Materials Project"}], "energy_above_that_mixture_meV_per_atom": 77}, "notes_on_the_results": {"notes": ["Through their 6 Se, Sr1 and Sr2 each share edges with 10 Sr and 2 In, and corners with 4 Sr (Sr–Se–Sr 178°) and 2 In. Through its 6 Se, Sr3 shares edges with 9 Sr and 3 In, and corners with 6 Sr (Sr–Se–Sr 178°). Through its 6 Se, In shares edges with 12 Sr, and corners with 6 Sr.", "In r²SCAN+rVV10, a gap as narrow as this crystal's is often half the real one, or less."], "on_the_method": {"known_error": "On compounds with a large volume per atom in our tests, it missed measured formation enthalpies by 0.06 eV per atom and volumes by 1.7% on average. Its competing phases and elements may have used any of our builds. Put on one zero, their energies agreed within 0.13 meV per atom in nine of ten, but about one magnetic run in fifty ended in another state."}}, "run_times": {"relaxation_and_ground_state": ["The learned potential PET-MAD, first guess at the structure, which DFT may not use (12 atoms): 11 s on 4 vCPUs (Intel Xeon).", "r²SCAN+rVV10 single point (12 atoms, 3×3×3 k-mesh, spin-polarised): 27 s on 4 vCPUs (Intel Xeon).", "r²SCAN+rVV10 single point, 11 runs: from 8 s (12 atoms, 128 k-points, spin-polarised, light settings) to 84 s (24 atoms, 147 k-points, spin-polarised) on 16 vCPUs, summing to 5.0 min.", "r²SCAN+rVV10 relaxation (12 atoms, 5×5×5 k-mesh, spin-polarised, 4 steps): 21 s on 16 vCPUs (AMD EPYC).", "r²SCAN+rVV10 single point with band energies, 3 runs (24 atoms, 147 k-points, spin-polarised): from 66 s (bands at 71 k-points) to 98 s (bands at 15 k-points) on 16 vCPUs, summing to 4.1 min.", "Together these used 2.6 vCPU-hours."]}}